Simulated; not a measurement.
{"formula": "K2Hg2F7", "space_group": "Cmmm", "property": "relaxed structure and formation energy", "method": {"name": "r²SCAN", "program": "dft", "known_error": "On oxides and halides in our tests, it missed measured formation enthalpies by 0.07 eV per atom and volumes by 1% on average. Its competing phases and elements may have used any of our builds. Put on one zero, their energies agreed within 0.13 meV per atom in nine of ten, but about one magnetic run in fifty ended in another state."}, "notes": ["A learned potential took the relaxation's first steps, and DFT finished it. No distortion of lower symmetry was looked for, except any that an order of spins or orbitals brings, so the crystal may be unstable against one.", "The values with spin–orbit coupling rest on a further run, with no atom moved and the spins started along c. All the others leave it out.", "The hull is built from a list of measured and predicted phases of these elements, in the same method. Most of those were relaxed by a learned potential and then loosely by DFT, which in a few left the potential's cell as it was.", "The states at the Fermi level are averaged over about 0.1 eV.", "A label such as F1 counts that element's sites, in the structure's order.", "The formation energy is relative to bcc K, solid Hg and F₂ molecules.", "Our list of phases has no other structure of this formula, so none was compared.", "Without a U, r²SCAN can turn an insulating oxide or halide with moments into a metal.", "r²SCAN can give a metal moments that are too large, or that the real one lacks, and can choose the wrong order."], "caution": "Some of these results are doubtful; see the notes after them.", "values": {"formation_energy_eV_per_atom": -1.965, "energy_above_hull_meV_per_atom": 82, "cohesive_energy_eV_per_atom": 2.76, "band_gap_eV": 0.0, "states_at_fermi_level_per_eV_per_atom": 0.54, "unenhanced_sommerfeld_coefficient_mJ_per_K2_per_mol_of_atoms": 1.27, "density_g_per_cm3": 5.54, "volume_Å3_per_atom": 16.68, "magnetic_order": "ferromagnetic", "kind_of_order_is_decided_in_this_method": false, "net_moment_μB_per_formula_unit": 1.0, "formation_energy_with_spin_orbit_eV_per_atom": -1.966, "band_gap_with_spin_orbit_eV": 0.0, "states_at_fermi_level_with_spin_orbit_per_eV_per_atom": 0.58, "dimensions_of_bonding": 3, "is_polar": false, "nearest_neighbours_Å": {"Hg–F": 2.29, "K–F": 2.54}, "neighbours": {"K": "8 F (2 at 2.54, 4 at 2.65 and 2 at 3.45 Å)", "Hg": "7 F (1 at 2.29, 4 at 2.30 and 2 at 2.31 Å)", "F1": "2 Hg at 2.29 Å (180° apart) and 4 K at 3.45 Å", "F2": "2 Hg at 2.31 Å and 2 K at 2.54 Å", "F3": "2 Hg at 2.30 Å (108° apart) and 2 K at 2.65 Å"}, "shortest_distances_of_other_pairs_Å": {"K–K": 3.52, "Hg–Hg": 3.72}, "lowest_mixture_of_other_formulas": [{"formula": "KHgF4", "space_group": "I4/mcm", "share_of_atoms": 0.545, "formation_energy_eV_per_atom": -1.938, "structure_is_by_analogy": true}, {"formula": "KHgF3", "space_group": "Pmma", "share_of_atoms": 0.455, "formation_energy_eV_per_atom": -2.177, "structure_is_from": "Alexandria"}], "energy_above_that_mixture_meV_per_atom": 82}, "structure": {"cell": {"a": 7.402, "b": 8.361, "c": 5.929}, "sites": [["K", "4g", 0.2623, 0, 0], ["Hg", "4j", 0, 0.2257, 0.5], ["F", "2c", 0.5, 0, 0.5], ["F", "4k", 0, 0, 0.2749], ["F", "8m", 0.25, 0.25, 0.2732]], "relaxed_in": "r²SCAN", "before_relaxation": {"source": "a calculated one from the Alexandria database", "space_group": "Cmmm", "cell": {"a": 7.553, "b": 8.5, "c": 6.072}, "sites": [["K", "4g", 0.2586, 0, 0], ["Hg", "4j", 0, 0.2261, 0.5], ["F", "2c", 0.5, 0, 0.5], ["F", "4k", 0, 0, 0.2759], ["F", "8m", 0.25, 0.25, 0.2715]]}}, "notes_on_the_results": {"notes": ["Through its 7 F, Hg shares edges with 3 Hg, and a corner with 1 Hg. That count leaves out K.", "The magnetic order is undecided, since the lowest states are too close to rank with confidence."]}, "run_times": {"relaxation_and_ground_state": ["The learned potential PET-MAD, first guess at the structure, which DFT may not use (11 atoms): 18 s on 4 vCPUs (AMD EPYC).", "r²SCAN single point, 9 runs: from 9 s (11 atoms, 96 k-points, light settings) to 29 s (11 atoms, 96 k-points, spin-polarised, light settings) on 4 vCPUs (Intel Xeon), summing to 2.6 min.", "r²SCAN single point, 11 runs (spin-polarised): from 6 s (22 atoms, 54 k-points, light settings) to 29 s (22 atoms, 288 k-points) on 16 vCPUs (Intel Xeon), summing to 2.1 min.", "r²SCAN relaxation (11 atoms, 200 k-points, spin-polarised, 5 steps): 16 s on 16 vCPUs (Intel Xeon).", "r²SCAN single point with band energies, 2 runs (11 atoms, 576 k-points, spin-polarised): 16 s (bands at 8 k-points) and 63 s (bands at 197 k-points) on 16 vCPUs (Intel Xeon).", "r²SCAN single point with density of states (11 atoms, 108 k-points, 864-point k-mesh for the density of states, spin-polarised): 8 s on 16 vCPUs (AMD EPYC).", "r²SCAN+SOC single point with density of states (11 atoms, 108 k-points, 864-point k-mesh for the density of states): 43 s on 16 vCPUs (Intel Xeon).", "Together these used 85 vCPU-minutes."]}}